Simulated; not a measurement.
{"formula": "CoFeSb4O12", "space_group": "Cmmm", "property": "electric field gradients and quadrupole couplings", "method": {"name": "r²SCAN+U (U = 2.3 eV on Co and 2.5 eV on Fe)", "program": "dft", "known_error": "In our tests on 74 crystals, none a known magnet or with a U, 83 quadrupole couplings lay typically 10% from the measured ones, but small ones can be far off, and in four salts with nearly degenerate d orbitals Fe's Mössbauer splittings were mostly 1.6 to 3 times too large."}, "notes": ["The gradients are for atoms at rest. Vzz is the tensor's principal value of largest size. A coupling is the size of eQVzz/h, for the isotope's tabulated quadrupole moment Q (Stone, IAEA, INDC(NDS)-0833, 2021). A site's number counts its element's sites in the structure's order.", "Spin–orbit coupling is left out, which can move the gradients at and beside Sb. In our tests it moved some heavy elements' by next to nothing, and Bi's in Bi₂Se₃ by over half.", "The gradients are those of the magnetic state, whose order, uneven filling of the orbitals or slight distortion can give a site a gradient or an asymmetry that the structure's symmetry forbids. Where it makes a site's atoms differ, the largest is given. An NQR line leaves out the hyperfine field of that order, which would split it.", "The remaining notes are on the crystal's structure and ground state.", "In our tests on oxides, the gap in r²SCAN with a U missed measured ones by 0.5 eV on average, and was about as often too wide as too narrow.", "r²SCAN+U can choose the wrong magnetic order, or give one to a crystal that really has none."], "caution": "Some of these results are doubtful; see the notes after them.", "values": {"sites": {"Co": {"Vzz_1e21_V_per_m2": -11.3, "asymmetry": 0.04, "isotope": "59Co", "quadrupole_coupling_size_MHz": 115, "highest_NQR_line_MHz": 24.6}, "Fe": {"Vzz_1e21_V_per_m2": 17.8, "asymmetry": 0.11}, "Sb1": {"Vzz_1e21_V_per_m2": 3.54, "asymmetry": 0.91, "Vzz_axis": "along b", "isotope": "121Sb", "quadrupole_coupling_size_MHz": 46.5, "highest_NQR_line_MHz": 12.5}, "Sb2": {"Vzz_1e21_V_per_m2": -3.74, "asymmetry": 0.34, "Vzz_axis": "along c", "isotope": "121Sb", "quadrupole_coupling_size_MHz": 49.1, "highest_NQR_line_MHz": 14.4}, "O1": {"Vzz_1e21_V_per_m2": -10.9, "asymmetry": 0.7, "isotope": "17O", "quadrupole_coupling_size_MHz": 6.76, "highest_NQR_line_MHz": 1.88}, "O2": {"Vzz_1e21_V_per_m2": -10.9, "asymmetry": 0.8, "isotope": "17O", "quadrupole_coupling_size_MHz": 6.76, "highest_NQR_line_MHz": 1.85}, "O3": {"Vzz_1e21_V_per_m2": -11.4, "asymmetry": 0.96, "isotope": "17O", "quadrupole_coupling_size_MHz": 7.08, "highest_NQR_line_MHz": 1.88}, "O4": {"Vzz_1e21_V_per_m2": 11.5, "asymmetry": 0.9, "isotope": "17O", "quadrupole_coupling_size_MHz": 7.09, "highest_NQR_line_MHz": 1.91}}}, "structure": {"cell": {"a": 6.613, "b": 6.622, "c": 9.358}, "sites": [["Co", "2a", 0, 0, 0], ["Fe", "2c", 0.5, 0, 0.5], ["Sb", "4k", 0, 0, 0.3315], ["Sb", "4l", 0, 0.5, 0.167], ["O", "4g", 0.3104, 0, 0], ["O", "4j", 0, 0.188, 0.5], ["O", "8n", 0, 0.1992, 0.1731], ["O", "8o", 0.3003, 0, 0.3251]], "relaxed_in": "r²SCAN+U (U = 2.3 eV on Co and 2.5 eV on Fe)", "starting_structure": "a guess, made by putting other elements into another crystal's structure, and relaxing or resizing it with learned potentials"}, "ground_state": {"method": "r²SCAN+U", "program": "dft", "energy_above_hull_meV_per_atom": 0, "magnetic_order": "antiferromagnetic"}, "notes_on_the_results": {"notes": ["By Löwdin's projections, Sb1's p orbital along the axis of Vzz holds 0.57 electrons, and the two across it 0.58 each on average; Sb2's p orbital along the axis of Vzz holds 0.58 electrons, and the two across it 0.58 each on average. These counts move charge from anions to cations, so they compare only between sites with like neighbours, and to about 0.03 electron. In our tests an imbalance of under 0.2 electron followed the gradient poorly.", "Where the asymmetry is near 1, Vzz's sign and axis say little.", "The remaining notes are on the crystal's structure and ground state.", "The electrons with a U may settle in several states, and this is the lowest that a search found in this cell.", "The ground state's band edges weren't searched for again with spin–orbit coupling, so its gap with that may be too wide."]}, "run_times": {"this_property": ["r²SCAN+U single point with electric field gradients (36 atoms, 216 k-points, spin-polarised): 2.2 min on 16 vCPUs (AMD EPYC).", "r²SCAN+U single point (36 atoms, 216 k-points, spin-polarised): 2.6 min on 16 vCPUs (AMD EPYC).", "Together these used 77 vCPU-minutes."]}}